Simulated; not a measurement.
{"formula": "TiCrIrAl", "space_group": "F-43m", "property": "orbital make-up of the electronic states", "method": {"name": "r²SCAN, with Löwdin's projections of the states", "program": "our DFT code", "known_error": "In our tests on 61 crystals, our DFT code and VASP agreed within 0.05 eV on a centre and 1 point on a share nine times in ten, but another choice of orbitals often changes a share by 10 to 60% of itself, and typically moves a centre by 0.1 eV, or by 0.3 for an early metal's d and 0.7 for a metal's p."}, "notes": ["Our DFT code projects the states on free atoms' orbitals, made orthogonal by Löwdin's method, and our own script averages over energy, so counts and shares are approximate.", "A shell's centre is the mean energy of the middle 80% of its filled states, over all its element's atoms, and its marks are the means around their 10% and 90% points. Its count includes its share of the bonds, so a formally empty shell has one too.", "Energies are from the Fermi level, and states are counted down to −12 eV, or −17 for Ti 3d, Cr 3d and Al 3p. A shell may have gaps between its marks, so its centre is a mean and needn't be a level. Weight in a distant band can pull a mark far out, and the centre too.", "Densities of states are of both spins, and are converged to about 5%, except beside narrow peaks and in dips. Those at the Fermi level are averaged over about 0.1 eV, so beside a steep edge they take in its tail.", "The rest of the states lies in shells that aren't named, such as most elements' outer s, or in no orbital, as between the atoms. Most metals' empty p shells aren't projected on, so their neighbours' counts and shares take in part of that weight.", "These states are calculated without spin–orbit coupling, which would split Ir 5d.", "The remaining notes are on the crystal's structure and ground state.", "r²SCAN puts the magnetic metals Cr, Fe and Co too low in energy beside many of their compounds, so one that has been made can seem unstable, most of all where that element is among its competing phases.", "r²SCAN can give a metal moments that are too large, or that the real one lacks, and can choose the wrong order."], "caution": "The crystal's structure or ground state is in some doubt; see the notes after the results.", "structure": {"cell": {"a": 6.081}, "sites": [["Ti", "4a", 0, 0, 0], ["Cr", "4c", 0.25, 0.25, 0.25], ["Ir", "4d", 0.75, 0.75, 0.75], ["Al", "4b", 0.5, 0.5, 0.5]], "relaxed_in": "r²SCAN", "starting_structure": "a calculated one from the Open Quantum Materials Database"}, "values": {"filled_shells": {"Ti 3d": {"electrons_per_atom": 2.9, "centre_eV": -2.71, "lower_mark_eV": -5.4, "upper_mark_eV": -0.7}, "Cr 3d": {"electrons_per_atom": 5.2, "centre_eV": -2.31, "lower_mark_eV": -4.8, "upper_mark_eV": -0.7}, "Ir 5d": {"electrons_per_atom": 8.0, "centre_eV": -3.94, "lower_mark_eV": -5.4, "upper_mark_eV": -2.2}, "Al 3p": {"electrons_per_atom": 2.5, "centre_eV": -3.91, "lower_mark_eV": -6.5, "upper_mark_eV": -1.5}}, "states_at_the_fermi_level_per_eV_per_atom": 0.69, "mean_states_per_eV_per_atom_in_ranges_from_the_fermi_level": {"−1.5 to 0 eV": 0.46, "−0.3 to 0 eV": 0.54, "0 to 0.3 eV": 0.59, "0 to 1.5 eV": 0.83}, "shares_at_the_fermi_level_percent": {"Cr 3d": 59, "Ti 3d": 24, "Ir 5d": 9, "Al 3p": 2, "the rest": 7}, "states_at_the_fermi_level_per_eV_per_atom_of_its_element": {"Ti 3d": 0.65, "Cr 3d": 1.61, "Ir 5d": 0.24, "Al 3p": 0.054}}, "ground_state": {"method": "r²SCAN", "program": "our DFT code", "energy_above_hull_meV_per_atom": 38, "magnetic_order": "ferromagnetic", "kind_of_order_is_decided_in_this_method": false}, "notes_on_the_results": {"notes": ["Within 1.5 eV of the Fermi level the density of states, per eV and atom and averaged over about 0.1 eV, is highest (1.37) at +0.65 eV. It stays above half of that from +0.43 to +0.83 eV. Within 1.5 eV of the Fermi level it is lowest (0.045) at −0.65 eV.", "The remaining notes are on the crystal's structure and ground state.", "The magnetic order is undecided, since the lowest states are too close to rank with confidence.", "A distortion to a lower symmetry shifts atoms by up to 0.06 Å, which is averaged out in the structure that is given.", "Spin–orbit coupling takes the ground state's density of states at the Fermi level from 0.69 to 0.29 per eV per atom. So large a change may come from a sharp peak, and is then unreliable."]}, "run_times": {"this_property": ["Our DFT code, r²SCAN single point with density of states (16 atoms, 10×10×10 k-mesh, 18×18×18 k-mesh for the density of states, spin-polarised): 7.1 min on 16 vCPUs (AMD EPYC)."]}}